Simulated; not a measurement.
{"formula": "NaI", "space_group": "Fm-3m", "property": "relaxed structure and ground state", "method": {"name": "AM05", "program": "VASP 6.6.1", "in_general": "The crystal is relaxed with density functional theory in VASP, a plane-wave PAW code, using AM05, a GGA functional, with spin. DFT starts from a learned potential's guess (PET-MAD or PET-OMat) where that lies near the starting structure, and from the starting structure too where the guess goes far. A few collinear magnetic orders are tried wherever a moment survives, and the relaxation keeps the starting symmetry unless such an order lowers it. All this is at 0 K, for perfectly ordered crystals, without zero-point energy, spin–orbit coupling, a Hubbard U or long-range dispersion forces. VASP gives the energies, forces and stresses, and our own optimiser moves the atoms and the cell, with the stress corrected for the finite cutoff.", "caveats": ["Spin–orbit coupling, which is left out, may narrow this gap. In our tests on 207 iodides, pooled over methods from PBE and r²SCAN to hybrids and G₀W₀, it took 0.2 eV off the gap in the median, and up to 0.5."]}, "values": {"volume_Å3_per_atom": 34.53, "density_g_per_cm3": 3.6, "formation_energy_eV_per_atom": -1.239, "band_gap_eV": 3.62, "least_direct_gap_eV": 3.62, "magnetic_order": "none"}, "structure": {"cell": {"a": 6.513}, "sites": [["Na", "4a", 0, 0, 0], ["I", "4b", 0.5, 0.5, 0.5]], "relaxed_in": "AM05", "starting_structure": "a measured one from the Crystallography Open Database", "before_relaxation": {"space_group": "Fm-3m", "cell": {"a": 6.473}, "sites": [["Na", "4a", 0, 0, 0], ["I", "4b", 0.5, 0.5, 0.5]]}}, "measured": ["Measured at an unlisted temperature: a = 6.473 Å (Wyckoff, Crystal Structures, volume 1, 1963; COD 9008681). The relaxed volume is 1.9% larger."], "notes_on_the_results": {"notes": ["Relaxed NaI: space group Fm-3m, 2 atoms in the primitive cell, 34.53 Å³ per atom, 3.60 g/cm³", "Neighbours: Na has 6 I at 3.26 Å [NaI₆ octahedron]. I has 6 Na at 3.26 Å.", "Formation energy: −1.239 eV per atom, from bcc Na (space group Im-3m) and solid I₂ (space group Cmce).", "Magnetism: no moments survive from a start with parallel spins.", "Band gap (AM05): 3.62 eV, direct, at Γ. Spin–orbit coupling, which is left out, may narrow this gap. In our tests on 207 iodides, pooled over methods from PBE and r²SCAN to hybrids and G₀W₀, it took 0.2 eV off the gap in the median, and up to 0.5."]}, "run_times": {"this_calculation": ["VASP, AM05 single point, 2 runs (2 atoms): 8 s (4×4×4 k-mesh, spin-polarised, light settings) and 12 s (7×7×7 k-mesh) on 16 vCPUs (AMD EPYC).", "The learned potential PET-OMat, finite-difference Hessian to precondition DFT's relaxation (2 atoms): 7 s on 4 vCPUs (AMD EPYC).", "VASP, AM05 relaxation (2 atoms, 4×4×4 k-mesh, 3 steps): 16 s on 16 vCPUs (AMD EPYC).", "VASP, AM05 single point with band energies (2 atoms, 5×5×5 k-mesh, bands at 49 k-points): 14 s on 16 vCPUs (AMD EPYC).", "Together these used 14 vCPU-minutes."]}}